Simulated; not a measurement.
{"material": "amorphous Hf₄₄Ba₂₇Si₂₀Al₉ oxide", "family": "optical oxide films and glasses", "design": {"base": "Hf", "second": "Al", "second_percent": 9, "third": "Ba", "third_percent": 27, "fourth": "Si", "fourth_percent": 20}, "nominal_atomic_percent": {"Al": 3.35, "Ba": 10.06, "Hf": 16.39, "O": 62.76, "Si": 7.45}, "method": "The learned potential PET-MAD-S 1.6 cooled 6 melts of about 99 atoms (starting temperature 4400 to 4500 K) at 98 to 99 K/ps, with its pressure corrected to DFT's, to 45% of their starting temperature, and then to 300 K in a few ps. r²SCAN+rVV10 then relaxed each glass's atoms and volume at 0 K. Springs kept the hot anions from pairing. So fast a quench leaves more disorder than a real glass has, and the composition may really crystallise or unmix. VASP then calculated the cells in r²SCAN+rVV10 at one k-point, without spin. A learned potential proposes how the ions follow a strain or a field, and directions in which it slides are pinned. That can leave one cell's modulus a fifth too high. The moduli are Voigt's averages, an upper bound. Neighbours are counted within 1.32 times the cation's usual distance to its three nearest anions, and their means are over the cations. The mean bond length averages each kind of bond's median. The formation energy is from the elements' crystals and molecules, with no correction. The electrons' responses are plain r²SCAN's. The spectrum is of independent electrons on a finer mesh, with the empty bands raised by HSE06's shift. Tauc's line is fitted where α is 30,000 to 200,000 per cm, and no gap is given where it ends well below the cells' lowest transitions. The index is at 633 nm, from ε∞ in a finite field, with that spectrum's dispersion.", "check_against_measurements": {"summary": "Against measurements on dense films and bulk glasses of oxides and oxynitrides, this method's mean error, and its root-mean-square error in a change, were: density 1% low and 5% (45 cases); Young's modulus 18% low and 21% (29 cases); index 1% high and 3% (34 cases); dielectric constant κ 3% low and 37% (76 cases); Tauc gap 13% low and 23% (31 cases, and 1 with no value). Over amorphous materials of all sorts, they were 1% high and 2% for 50 bond lengths, and 1% high and 13% for 53 coordination numbers. No formation energy or thermal conductivity was compared.", "properties": {"density": {"bar": "met", "least_change_taken_as_resolved": "12%"}, "Young's modulus": {"bar": "missed, with an error in a change of 21% (23% among films), against a bar of 11% and 64% for predicting no change", "least_change_taken_as_resolved": "26%"}, "refractive index": {"bar": "missed, with an error in a change of 4.1% among films, against a bar of 3.5% and 19% for predicting no change", "least_change_taken_as_resolved": "7%"}, "dielectric constant κ": {"bar": "missed, with an error in a change of 37% (45% among films), against a bar of 15% and 90% for predicting no change", "least_change_taken_as_resolved": "57%"}, "Tauc gap": {"bar": "missed, with an error in a change of 23%, against a bar of 9% and 39% for predicting no change", "least_change_taken_as_resolved": "26%"}, "mean bond length": {"bar": "missed, with an error in a change of 2.7% among films, against a bar of 2% and 22% for predicting no change", "least_change_taken_as_resolved": "4%"}, "mean coordination number": {"bar": "missed, with an error in a change of 13% (15% among films), against a bar of 10% and 69% for predicting no change", "least_change_taken_as_resolved": "17%"}}}, "density_g_per_cm3": {"mean": 6.244, "standard_error": 0.091, "cells": 6}, "youngs_modulus_gpa": {"mean": 83.292, "standard_error": 5.236, "cells": 4}, "refractive_index": {"mean": 1.821, "standard_error": 0.013, "cells": 4}, "static_dielectric_constant": {"mean": 12.348, "standard_error": 0.549, "cells": 4}, "tauc_gap_ev": {"mean": 5.714, "standard_error": 0.053, "cells": 4}, "mean_coordination": {"mean": 5.86, "standard_error": 0.083, "cells": 6}, "mean_bond_length_angstrom": {"mean": 2.258, "standard_error": 0.011, "cells": 6}, "formation_energy_ev_per_atom": {"mean": -3.452, "standard_error": 0.007, "cells": 6}, "neighbours": {"Al": {"O": {"number": 4.1, "median_distance_angstrom": 1.766}}, "Ba": {"O": {"number": 7.617, "median_distance_angstrom": 2.803}}, "Hf": {"O": {"number": 5.979, "median_distance_angstrom": 2.087}}, "O": {"Al": {"number": 0.22, "median_distance_angstrom": 1.766}, "Ba": {"number": 1.228, "median_distance_angstrom": 2.803}, "Hf": {"number": 1.559, "median_distance_angstrom": 2.087}, "Si": {"number": 0.473, "median_distance_angstrom": 1.635}}, "Si": {"O": {"number": 4.0, "median_distance_angstrom": 1.635}}}, "spectrum": {"note": "Near and below the gap it includes the defect states that so fast a quench leaves.", "photon_energy_ev": [4.7, 5.2, 5.7, 6.2, 6.7, 7.2, 7.7, 8.2, 8.7], "epsilon_2": [0.002, 0.008, 0.043, 0.24, 0.759, 1.691, 2.694, 3.31, 3.623]}, "notes_on_the_results": {"remarks": ["Cell 2 gave no elastic constants. They came out unstable, which this method's noise can cause.", "Cell 3 gave no elastic constants. They came out unstable, which this method's noise can cause.", "HSE06's highest filled and lowest empty levels at Γ, which may be a defect's, lie 4.26, 5.15, 5.03, 5.33 eV apart in the cells. It puts the six levels on each side of the gap 1.08 eV further apart, on average, than r²SCAN does.", "Tauc's line is fitted to the cells' mean r²SCAN spectrum of independent electrons, raised by that much, where α is 30,000 to 200,000 cm⁻¹. α first reaches 10,000 cm⁻¹ at 5.85 eV and 100,000 cm⁻¹ at 6.65 eV.", "The cells' own indices are 1.811, 1.855, 1.823, 1.794, and those cells' mean density is 6.149 g/cm³."]}, "run_times": ["melt and quench on the learned potential PET-MAD-S 1.6, 5 runs (97 to 100 atoms): 4,236 to 5,547 s each on 4 vCPUs (AMD EPYC, Intel Xeon).", "r²SCAN+rVV10 relaxation in VASP, 6 runs (97 to 100 atoms): 329 to 748 s each on 16 vCPUs (AMD EPYC, Intel Xeon).", "r²SCAN response to a field in VASP, 4 runs (99 to 100 atoms): 935 to 3,220 s each on 16 vCPUs (AMD EPYC, Intel Xeon).", "r²SCAN+rVV10 force constants in VASP, 4 runs (99 to 100 atoms): 502 to 773 s each on 16 vCPUs (AMD EPYC, Intel Xeon).", "r²SCAN+rVV10 elastic constants in VASP, 4 runs (97 to 99 atoms): 847 to 1,792 s each on 16 vCPUs (AMD EPYC).", "HSE06 levels in VASP, 4 runs (99 to 100 atoms): 249 to 337 s each on 16 vCPUs (AMD EPYC).", "r²SCAN optical spectrum in VASP, 4 runs (99 to 100 atoms): 552 to 1,020 s each on 16 vCPUs (AMD EPYC, Intel Xeon).", "r²SCAN+rVV10 elastic constants in VASP, with no result, 2 runs: 1,011 to 1,060 s each on 16 vCPUs (AMD EPYC).", "melt and quench on the learned potential PET-MAD-S 1.6 (with VASP's single points, to correct its pressure) (99 atoms): 5,863 s on 4 vCPUs (AMD EPYC)."]}